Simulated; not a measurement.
{"formula": "BaCuPS4", "space_group": "I-4", "property": "piezoelectric response", "method": {"name": "r²SCAN+rVV10, from the Berry phases and stresses of strained cells, the Born charges and the vibrations at Γ, at 0 K, with the response to a field in r²SCAN", "program": "dft", "known_error": "In our tests of r²SCAN on three crystals like wurtzite, d₃₃ was 2 to 20% from the measured one, and a soft crystal's coefficients, or those whose electrons' and atoms' parts largely cancel, can be much further off."}, "notes": ["The coefficients are the independent ones of one domain, in Voigt's notation, with x along a and y in the plane of a and b. e is for a held strain, and d for a free crystal. Both change sign in the inverted crystal.", "The remaining notes are on the crystal's structure and ground state.", "r²SCAN+rVV10 puts Cu's and Ag's filled d levels too high, so such a compound's gap is typically 0.6 to 1.1 eV too narrow, and can close."], "caution": "Some of these results are doubtful; see the notes after them.", "values": {"largest_longitudinal_e_C_per_m2": null, "largest_longitudinal_d_pC_per_N": null, "largest_shear_d_pC_per_N": null, "size_of_hydrostatic_d_pC_per_N": null, "largest_longitudinal_g_mV_m_per_N": null, "largest_thickness_coupling_k2_percent": null, "largest_shear_thickness_coupling_k2_percent": null, "largest_clamped_film_e31f_C_per_m2": null, "largest_harvesting_figure_GPa": null, "e_C_per_m2": null, "d_pC_per_N": null}, "structure": {"cell": {"a": 6.807, "c": 7.751}, "sites": [["Ba", "2a", 0, 0, 0], ["Cu", "2b", 0, 0, 0.5], ["P", "2c", 0, 0.5, 0.25], ["S", "8g", 0.1367, 0.2659, 0.3714]], "relaxed_in": "r²SCAN+rVV10", "starting_structure": "a calculated one from the Alexandria database"}, "ground_state": {"method": "r²SCAN+rVV10", "program": "dft", "energy_above_hull_meV_per_atom": 128, "magnetic_order": "none"}, "notes_on_the_results": {"notes": ["The numbers that follow are only as calculated, and are too unsure to count as results. A small error in the forces would change the coefficients e by more than a quarter, mostly through the vibration at 41 cm⁻¹. That vibration's kinetic energy is 83% S.", "Piezoelectric stress coefficients, with x along a and y in the plane of a and b: e₁₄ = 0.11, e₁₅ = −0.39, e₃₁ = −0.19 and e₃₆ = −0.36 C/m². Strain coefficients, for a free crystal, as calculated but too unsure to count: d₁₄ = 12.7, d₁₅ = −44.0, d₃₁ = −3.8 and d₃₆ = −21.0 pC/N.", "Elastic constants, with the atoms free and no field: C₁₁ = 70.3, C₁₂ = 28.7, C₁₃ = 33.0, C₃₃ = 34.4, C₄₄ = 8.9, C₆₆ = 16.5 and C₁₆ = 1.6 GPa.", "The longitudinal e is largest in size along (x, y, z) = (−0.06, 0.81, 0.58), at +0.38 C/m². Of that, −0.26 comes from the electrons with the atoms held, and +0.64 from the atoms' shifts, to which the vibration at 41 cm⁻¹ (83% S, by kinetic energy) gives +0.36.", "The coupling k² of a plate's longitudinal thickness vibration is too unsure to count as a result, since a strain or a vibration is so soft that a small error in its stiffness would change it by more than a quarter. A shear thickness vibration's k² is too unsure to count as a result, since a small error in the forces would change it by more than a quarter.", "In a film that its substrate holds in the plane, the transverse coefficient e₃₁,f, which is the charge on its faces for a stretch in the plane, is up to 0.66 C/m² in size, with the film's normal along (x, y, z) = (−0.19, 0.80, 0.57). With that normal, e₃₁,f is −0.66 C/m² for a stretch along (x, y, z) = (0.63, 0.55, −0.55), against −0.11 for one across that. Of the −0.66, +0.34 comes from the electrons with the atoms held, and −1.00 from the atoms' shifts, to which the vibration at 41 cm⁻¹ (83% S, by kinetic energy) gives −0.69. Its square over the permittivity is too unsure to count as a result, since a small error in the forces would change that by more than a quarter.", "The strain coefficients d are too unsure to count one by one, since together they would change by more than a quarter with C₁₁, C₂₂, … C₆₆ each 1 GPa stiffer and the vibrations stiffer by their likely error. Most of that change comes from the vibrations, the lowest of which is at 41 cm⁻¹. So stiffened, the largest longitudinal d would be 11.1 pC/N, a plate's largest voltage coefficient g would be 109 mV m/N and the largest shear coefficient would be 25.0 pC/N. The crystal isn't polar, so an equal pressure on all sides gives no polarisation.", "Those oversensitive figures came out as follows: the longitudinal k² 2.5%, the shear k² 13.8%, e₃₁,f²/ε 4.1 GPa, the largest longitudinal d 18.4 pC/N, a plate's largest g 158.7 mV m/N and the largest shear coefficient 45.8 pC/N."]}, "run_times": {"this_property": ["r²SCAN+rVV10 finite-difference Γ-point phonons with their ground state (7 atoms, 96 k-points): 21 s on 16 vCPUs (AMD EPYC).", "r²SCAN DFPT permittivity and Born charges with their ground state (7 atoms, 96 k-points, further k-points of its own for the field's response): 9 s on 16 vCPUs (Intel Xeon).", "r²SCAN+rVV10 single point with Berry-phase polarisation, 5 runs (7 atoms, 4×4×4 k-mesh): 10 to 19 s each on 4 vCPUs (Intel Xeon), summing to 73 s.", "Together these used 13 vCPU-minutes."]}}